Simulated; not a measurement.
{"formula": "Pd7Cu4Zn", "space_group": "P-3m1", "property": "relaxed structure and formation energy", "method": {"name": "r²SCAN", "program": "dft", "known_error": "On alloys and other crystals with few anions or none in our tests, it missed measured formation enthalpies by 0.05 eV per atom and volumes by 1.5% on average. Its competing phases and elements may have used any of our builds. Put on one zero, their energies agreed within 0.13 meV per atom in nine of ten, but about one magnetic run in fifty ended in another state."}, "notes": ["A learned potential took the relaxation's first steps, and DFT finished it. No distortion of lower symmetry was looked for, except any that an order of spins or orbitals brings, so the crystal may be unstable against one.", "The hull is built from a list of measured and predicted phases of these elements, in the same method. Most of those were relaxed by a learned potential and then loosely by DFT, which in a few left the potential's cell as it was.", "In our tests the cohesive energies of 22 transition metals missed by 0.4 eV per atom on average, and a compound carries its elements' errors in proportion.", "The states at the Fermi level are averaged over about 0.1 eV.", "A label such as Pd1 counts that element's sites, in the structure's order.", "The formation energy is relative to fcc Pd (ferromagnetic in r²SCAN, unlike the real metal; the moments lower that metal by about 10 meV per Pd atom), fcc Cu and hcp Zn.", "Our list of phases has no other structure of this formula, so none was compared."], "values": {"formation_energy_eV_per_atom": -0.174, "energy_above_hull_meV_per_atom": 40, "cohesive_energy_eV_per_atom": 3.99, "band_gap_eV": 0.0, "states_at_fermi_level_per_eV_per_atom": 0.38, "unenhanced_sommerfeld_coefficient_mJ_per_K2_per_mol_of_atoms": 0.9, "density_g_per_cm3": 10.76, "volume_Å3_per_atom": 13.69, "magnetic_order": "none", "dimensions_of_bonding": 3, "is_polar": false, "nearest_neighbours_Å": {"Cu–Cu": 2.48, "Pd–Zn": 2.49, "Pd–Cu": 2.54}, "neighbours": {"Pd1": "6 Cu at 2.64 Å and 8 Pd (2 at 2.73 and 6 at 2.94 Å)", "Pd2": "1 Zn at 2.49 Å, 6 Cu (3 at 2.56 and 3 at 3.03 Å) and 7 Pd (3 at 2.71, 1 at 2.73 and 3 at 2.96 Å)", "Pd3": "4 Cu (3 at 2.54 and 1 at 2.56 Å) and 7 Pd (3 at 2.71, 1 at 2.78 and 3 at 2.94 Å)", "Pd4": "3 Zn at 2.60 Å, 4 Cu (1 at 2.63 and 3 at 2.64 Å) and 7 Pd (1 at 2.78, 3 at 2.96 and 3 at 2.98 Å)", "Cu1": "1 Cu at 2.48 Å and 7 Pd (3 at 2.56, 1 at 2.63 and 3 at 2.64 Å)", "Cu2": "1 Cu at 2.48 Å and 10 Pd (7 at 2.54 to 2.64 and 3 at 3.03 Å)", "Zn": "8 Pd (2 at 2.49 and 6 at 2.60 Å) [cube]"}, "shortest_distances_of_other_pairs_Å": {"Cu–Zn": 3.04}, "lowest_mixture_of_other_formulas": [{"formula": "Pd6Cu5Zn", "space_group": "Cmmm", "share_of_atoms": 0.5, "formation_energy_eV_per_atom": -0.237, "structure_is_from": "OQMD"}, {"formula": "Pd4Cu3Zn", "space_group": "I4/mmm", "share_of_atoms": 0.333, "formation_energy_eV_per_atom": -0.286, "structure_is_from": "Alexandria"}, {"formula": "Pd", "share_of_atoms": 0.167}], "energy_above_that_mixture_meV_per_atom": 40}, "structure": {"cell": {"a": 4.262, "c": 10.44}, "sites": [["Pd", "1a", 0, 0, 0], ["Pd", "2c", 0, 0, 0.2611], ["Pd", "2d", "1/3", "2/3", 0.1532], ["Pd", "2d", "1/3", "2/3", 0.4194], ["Cu", "2d", "1/3", "2/3", 0.6713], ["Cu", "2d", "1/3", "2/3", 0.9084], ["Zn", "1b", 0, 0, 0.5]], "relaxed_in": "r²SCAN", "before_relaxation": {"source": "a calculated one from the Alexandria database", "space_group": "P-3m1", "cell": {"a": 4.311, "c": 10.609}, "sites": [["Pd", "1a", 0, 0, 0], ["Pd", "2c", 0, 0, 0.2606], ["Pd", "2d", "1/3", "2/3", 0.1533], ["Pd", "2d", "1/3", "2/3", 0.4186], ["Cu", "2d", "1/3", "2/3", 0.6713], ["Cu", "2d", "1/3", "2/3", 0.9085], ["Zn", "1b", 0, 0, 0.5]]}}, "notes_on_the_results": {"notes": ["No lower state came from starting with parallel spins."]}, "run_times": {"relaxation_and_ground_state": ["The learned potential PET-MAD, first guess at the structure, which DFT may not use (12 atoms): 15 s on 4 vCPUs (AMD EPYC).", "r²SCAN single point, 5 runs (12 atoms): from 10 s (81 k-points, spin-polarised) to 28 s (576 k-points) on 4 vCPUs (Intel Xeon), summing to 93 s.", "r²SCAN relaxation (12 atoms, 243 k-points, 5 steps): 8 s on 16 vCPUs (Intel Xeon).", "r²SCAN single point with band energies (12 atoms, 243 k-points, bands at 192 k-points): 33 s on 16 vCPUs (Intel Xeon).", "Together these used 18 vCPU-minutes."]}}